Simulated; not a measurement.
{"formula": "CaYTe2", "space_group": "R-3m", "property": "relaxed structure and formation energy", "method": {"name": "r²SCAN+rVV10", "program": "dft"}, "notes": ["A learned potential took the relaxation's first steps, and DFT finished it. No distortion of lower symmetry was looked for, except any that an order of spins or orbitals brings, so the crystal may be unstable against one.", "The values with spin–orbit coupling rest on a further run, with no atom moved. All the others leave it out.", "The hull is built from a list of measured and predicted phases of these elements, in the same method. Most of those were relaxed by a learned potential and then loosely by DFT, which in a few left the potential's cell as it was.", "In our tests the cohesive energies of 22 transition metals missed by 0.4 eV per atom on average, and a compound carries its elements' errors in proportion.", "The states at the Fermi level are averaged over about 0.1 eV.", "The formation energy is relative to fcc Ca, hcp Y (ferromagnetic in r²SCAN+rVV10, unlike the real metal; the moments lower that metal by about 40 meV per Y atom) and trigonal Te.", "Our list of phases has no other structure of this formula, so none was compared."], "structure": {"cell": {"a": 4.369, "c": 21.826}, "sites": [["Ca", "3a", 0, 0, 0], ["Y", "3b", 0, 0, 0.5], ["Te", "6c", 0, 0, 0.2488]], "relaxed_in": "r²SCAN+rVV10", "before_relaxation": {"source": "a calculated one from the Alexandria database", "space_group": "R-3m", "cell": {"a": 4.395, "c": 22.036}, "sites": [["Ca", "3a", 0, 0, 0], ["Y", "3b", 0, 0, 0.5], ["Te", "6c", 0, 0, 0.2486]]}}, "values": {"formation_energy_eV_per_atom": -1.724, "energy_above_hull_meV_per_atom": 29, "cohesive_energy_eV_per_atom": 4.62, "band_gap_eV": 0.0, "states_at_fermi_level_per_eV_per_atom": 0.42, "unenhanced_sommerfeld_coefficient_mJ_per_K2_per_mol_of_atoms": 0.98, "density_g_per_cm3": 5.3, "volume_Å3_per_atom": 30.07, "magnetic_order": "none", "formation_energy_with_spin_orbit_eV_per_atom": -1.714, "band_gap_with_spin_orbit_eV": 0.0, "states_at_fermi_level_with_spin_orbit_per_eV_per_atom": 0.42, "dimensions_of_bonding": 3, "is_polar": false, "nearest_neighbours_Å": {"Y–Te": 3.09, "Ca–Te": 3.13}, "neighbours": {"Ca": "6 Te at 3.13 Å [CaTe₆ octahedron]", "Y": "6 Te at 3.09 Å [YTe₆ octahedron]", "Te": "3 Y at 3.09 Å and 3 Ca at 3.13 Å"}, "lowest_mixture_of_other_formulas": [{"formula": "CaTe", "space_group": "Fm-3m", "share_of_atoms": 0.5, "formation_energy_eV_per_atom": -1.927, "structure_is_from": "the Materials Project"}, {"formula": "YTe", "space_group": "P6_3/mmc", "share_of_atoms": 0.5, "formation_energy_eV_per_atom": -1.578, "structure_is_by_analogy": true}], "energy_above_that_mixture_meV_per_atom": 29}, "notes_on_the_results": {"notes": ["Through its 6 Te, Ca shares edges with 6 Ca and 6 Y, and corners with 6 Y. Through its 6 Te, Y shares edges with 6 Ca and 6 Y, and corners with 6 Ca.", "The YTe in the mixture lies 35 meV per atom below a measured form, which is in space group Fm-3m (COD 9008769).", "No lower state came from starting with parallel or opposed spins."], "on_the_method": {"known_error": "On compounds with a large volume per atom in our tests, it missed measured formation enthalpies by 0.06 eV per atom and volumes by 1.7% on average. Its competing phases and elements may have used any of our builds. Put on one zero, their energies agreed within 0.13 meV per atom in nine of ten, but about one magnetic run in fifty ended in another state."}}, "run_times": {"relaxation_and_ground_state": ["The learned potential PET-MAD, first guess at the structure, which DFT may not use (4 atoms): 16 s on 4 vCPUs (AMD EPYC).", "r²SCAN+rVV10 single point, 6 runs: from 4 s (4 atoms, 256 k-points, light settings) to 9 s (8 atoms, 128 k-points, spin-polarised, light settings) on 4 vCPUs (AMD EPYC), summing to 42 s.", "r²SCAN+rVV10 single point, 2 runs (8 atoms, 128 k-points, spin-polarised, light settings): 7 to 8 s each on 16 vCPUs (AMD EPYC).", "r²SCAN+rVV10 relaxation (4 atoms, 338 k-points, 5 steps): 9 s on 4 vCPUs (AMD EPYC).", "r²SCAN+rVV10 relaxation (4 atoms, 2,025 k-points, 4 steps): 14 s on 16 vCPUs (AMD EPYC).", "r²SCAN+rVV10 single point with band energies (4 atoms, 392 k-points, bands at 180 k-points): 12 s on 4 vCPUs (AMD EPYC).", "r²SCAN+rVV10 single point with density of states (4 atoms, 1,323 k-points): 7 s on 16 vCPUs (AMD EPYC).", "r²SCAN+rVV10+SOC single point with density of states (4 atoms, 1,323 k-points): 16 s on 16 vCPUs (AMD EPYC).", "Together these used 19 vCPU-minutes."]}}